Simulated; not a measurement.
{"step": "IrH(CO)4* → IrH(CO)3* + CO*", "face": "Ir(111)", "about": "Part of a network of reactions for the thermal atomic layer deposition of Ir on itself. The slab was cut from the crystal at rev-vdW-DF2's lattice (a = 3.859 Å), and is 11.1 Å thick, with its lowest 67% of atoms held. In rev-vdW-DF2's tests of this slab with Cl, CO and an adatom, a finer k-mesh than the energies' moved an energy of adsorption by up to 0.02 eV (1.0%), a wider cell (where the site was the same) by 0.05 eV (2.3%), and more held layers by 0.06 eV (2.9%), where the percentages are of those energies' mean size.", "method": "Plane-wave PAW DFT in our DFT code. rev-vdW-DF2 made the structures and vibrations, from starts that learned potentials proposed, and r²SCAN+rVV10, optB88-vdW and RPBE are single points on those structures. optB88-vdW is close kin to rev-vdW-DF2, so their agreement shows little, and RPBE has no dispersion, so it binds large fragments too weakly. A star marks what is adsorbed. Each fragment is alone in its cell on a clean face, where a film that grows is crowded and rough. Energies are electronic, with no zero-point energy unless they say so. The slab is Ir96, with its lowest 64 atoms held, in a cell of 1.03 nm² by 30 Å, with a dipole correction. Its k-mesh is 2×2 shifted for structures and 3×3 shifted for energies, which are extrapolated from a Gaussian smearing of 0.2 eV. Each energy had a search for lower electronic states. rev-vdW-DF2's also tested for a magnet, and the other methods have spin only where it found one. Wavenumbers are with the slab held still, so by the reduced mass the stretch of a bond to one of its atoms is too low, by up to about half where that atom is much the lighter. Reactants and products are each at their lowest found, and apart, from runs that aren't among those timed here. For a metal complex that any cycle doses, a whole silane, H2, O2, O3 and N2O, that is only among the forms in which it lands from the gas. Free molecules and solids were relaxed in rev-vdW-DF2 too, in cells and meshes of their own, and each method has one cutoff for them and the slab. Atoms count as bonded within 1.22 times the sum of their covalent radii plus 0.1 Å, and hollows of different stacking aren't told apart.", "search": "The learned potential PET-MAD began 18 scans and 40 guesses with the bonds half made, and refined the lowest, which it also tried at 24 other places. Another learned potential climbed from 32 copies of the lowest tops. DFT tried 1 of the lowest paths, and a lower one may exist. Moves between sites and conformers are taken to be faster than the step. One calculator jumped between all these structures, which is the likely cause of any warning on its trajectory's energy.", "known_errors": ["Against 15 barriers of small molecules on Ru, Rh, Ir and NiAl, derived from measurements (three are those of functionals that match molecular beams, one of them RPBE), the mean absolute error was 0.41 eV (46% of the mean size) in rev-vdW-DF2, 0.50 (55%) in r²SCAN+rVV10, 0.35 (39%) in optB88-vdW and 0.16 (18%) in RPBE. On average rev-vdW-DF2 put the 7 from the gas 0.56 eV (77%) too low, the 5 splittings on the surface 0.29 eV (31%) too low and the 3 recombinations 0.28 eV (22%) too high. In rev-vdW-DF2, 29 differences between them of over 0.2 eV (0.87 on average) were 58% off, and 86% had the right sign. So rev-vdW-DF2 missed our pass mark (0.2 eV and 25%, with differences under 50% off and 85% right in sign). RPBE met it. Trends between faces are barely tested. No measured case had a halogen, a precursor or a large ligand, or was on Mo or a silicide.", "In all 26 whole reactions that were checked against tabulated enthalpies (of metal halides, carbonyls and RuO₄), all four methods put the way from the gaseous precursor to the film too far uphill, by a mean 1.6 to 1.9 eV a molecule (47% to 57% of the mean size). Their spread doesn't show this error, and how it's shared among the steps is unknown.", "A random 162 steps were searched again on PET-MAD alone, about three times as hard and from another seed. In rev-vdW-DF2 its top was over 0.1 eV lower (about 14% of a typical barrier) in 24, and that much higher in 11. Only 10 of the lower ones were converged saddles that lead to the products, and those were at most 0.5 eV lower.", "As a test of the program alone, VASP made r²SCAN+rVV10 single points on the same structures for 1099 steps of smaller fragments without spin. Its barriers differed from our DFT code's by a mean 0.004 eV (0.6% of their mean size), and by at most 0.03."], "outcome": "On the lowest proposed path DFT found no saddle, and its start relaxed straight to the products. The top is no stationary point: DFT relaxed it with its reacting coordinates held where PET-MAD's path was highest, and with springs on any other bond within the adsorbate that was about to part.", "top_above_the_free_molecule_eV": {"r²SCAN+rVV10": -3.87, "optB88-vdW": -3.16, "RPBE": -1.66, "signs": "agree"}, "rates": {"about": "By transition-state theory, at kT/h over the highest in free energy of the top and the two sides, with no tunnelling, diffusion or count of equivalent paths. Where two fragments meet, a constant is per site, and is to be multiplied by both coverages. The adsorbate's atoms vibrate harmonically on a rigid slab, with imaginary modes and those under 50 cm⁻¹ raised to that, which understates the entropy of what is loosely bound.", "°C": [200, 300, 400], "backward": {"rev-vdW-DF2_zero_point_change_to_the_top_eV": -0.03, "rev-vdW-DF2_prefactor_over_the_top_at_300_°C_per_s": "2.1e+12", "log10_rate_constant_per_s": {"rev-vdW-DF2": [-0.1, 2.1, 3.7], "r²SCAN+rVV10": [-0.5, 1.8, 3.4], "optB88-vdW": [-0.4, 1.9, 3.4], "RPBE": [-1.8, 0.7, 2.5], "range": [1.7, 1.4, 1.2], "range_without_RPBE": [0.4, 0.3, 0.3]}}}, "in_rev-vdW-DF2": {"apart": {"IrH(CO)3*": "Ir to 3 Ir; C to 1 Ir; H to 1 Ir", "CO*": "C to 1 Ir"}, "along_the_path": {"top": {"eV_against_the_top_on_the_structures_mesh": 0.0, "parting_Ir1–C2_Å": 2.33, "bonded": "Ir to 3 Ir; C to 1 Ir (×2); H to 1 Ir"}, "after": {"eV_against_the_top_on_the_structures_mesh": -0.58, "parting_Ir1–C2_Å": 3.36, "bonded": "Ir to 3 Ir; C to 3 Ir; C to 1 Ir; H to 1 Ir"}}, "at_the_top": {"bonds_to_the_slab_Å": {"Ir1–Ir(s)": [2.77, 2.79, 2.88], "C2–Ir(s)": [1.91], "C6–Ir(s)": [1.93], "H10–Ir(s)": [1.7]}, "own_bonds_Å": {"Ir1–C2": 2.33, "C2–O3": 1.17, "Ir1–C4": 1.89, "C4–O5": 1.15, "Ir1–C6": 2.24, "C6–O7": 1.18, "Ir1–C8": 1.88, "C8–O9": 1.15, "Ir1–H10": 1.84}, "bader_charge_e": -0.22, "bader_charges_e": {"Ir1": 0.54, "C2": 0.86, "O3": -1.08, "C4": 1.02, "O5": -1.07, "C6": 0.85, "O7": -1.08, "C8": 0.99, "O9": -1.07}, "work_function_eV": {"clean": 5.75, "with_it": 5.59}, "d_band_centre_of_the_bonded_atoms_when_clean_eV": -2.13, "largest_move_of_a_slab_atom_Å": 0.25, "wavenumbers_cm-1": "90i 34 37 56 65 68 73 84 118 124 192 262 314 323 391 400 417 433 448 452 472 499 545 550 1116 1635 1823 1845 2015 2069", "structure_Å": "Ir1 0.00 0.00 2.47; C2 2.20 0.62 1.99; O3 2.99 0.67 2.86; C4 0.04 1.56 3.53; O5 0.07 2.49 4.19; C6 -2.09 0.68 2.03; O7 -2.91 0.82 2.87; C8 0.03 -1.10 3.99; O9 0.04 -1.79 4.91; H10 0.03 -1.71 1.79; Ir(s) 1.48 0.80 0.24; Ir(s) -1.42 0.81 0.23; Ir(s) 0.02 -1.61 0.09"}}, "notes": ["IrH(CO)4* has no energy, as it relaxed to IrH(CO)2* + 2 CO*."], "doubts": ["Some of these results are doubtful; see the notes after them."], "notes_on_the_results": {"doubts": ["On PET-MAD the molecule broke as it landed in 96 of 112 tries, so it probably also has a faster way to split than this one."]}, "run_times": ["a search for a fragment's poses with the learned potential PET-MAD (106 atoms): 2,146 s on 16 vCPUs (AMD EPYC).", "a search for a step's saddles with the learned potential PET-MAD (106 atoms): 3,838 s on 16 vCPUs (AMD EPYC).", "rev-vdW-DF2 search for a saddle and its ends in our DFT code, with the learned potential PET-MAD choosing the steps, 2 runs (106 atoms): 1,197 to 2,017 s each on 16 vCPUs (AMD EPYC).", "rev-vdW-DF2 relaxation of a slab in our DFT code (96 atoms): 58 s on 16 vCPUs (AMD EPYC).", "rev-vdW-DF2 single point on a slab in our DFT code, with a search for lower electronic states, 3 runs (96 to 106 atoms): 37 to 756 s each on 16 vCPUs (AMD EPYC).", "r²SCAN+rVV10 single point on a slab in our DFT code, with a search for lower electronic states, 2 runs (96 to 106 atoms): 276 to 465 s each on 16 vCPUs (AMD EPYC).", "optB88-vdW single point on a slab in our DFT code, with a search for lower electronic states, 2 runs (96 to 106 atoms): 70 to 124 s each on 16 vCPUs (AMD EPYC).", "RPBE single point on a slab in our DFT code, with a search for lower electronic states, 2 runs (96 to 106 atoms): 52 to 80 s each on 16 vCPUs (AMD EPYC).", "searches for saddles and their ends with a learned potential, and not DFT (106 atoms): 22 s on one shared H100.", "rev-vdW-DF2 force constants of an adsorbate by finite differences in our DFT code, 2 runs (106 atoms): 963 to 1,087 s each on 16 vCPUs (AMD EPYC)."]}